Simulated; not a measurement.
{"conductor": "Ru (hcp)", "space_group": "P6_3/mmc (194)", "shape": "a free-standing (11-20) film", "atoms_in_the_bare_cut's_repeat": "Ru6", "nominal_thickness_nm_at_r²SCAN's_lattice": 0.41, "series": ["The (11-20) films of Ru (hcp)"], "about": "The ballistic conductance counts the channels that are open along the current, with the atoms at rest. It's the most that this perfect periodic structure could pass, with ideal contacts, and isn't a resistivity: a real line conducts far less once it's longer than a mean free path, and roughness can scatter its surface's states most.", "method": "Plane-wave PAW DFT in VASP, in r²SCAN, PBEsol, RPBE and PBEsol+SOC, at 450 eV, with the datasets Ru_pv, about 15 Å of vacuum and no dipole correction. The structure is r²SCAN's, and in PBEsol and RPBE it's scaled evenly to that method's own bulk volume, without being relaxed again. PBEsol+SOC adds spin–orbit coupling to PBEsol's converged potential, without further self-consistency. The self-consistent run, which gives the work function, has a Gaussian smearing of 0.06 eV, and k-points that span 60 Å or more. In its fixed potential we took the bands and their slopes at 902 k-points in r²SCAN, on a mesh that is 3 times as fine near the Fermi level. Our own script then continued each level linearly across its cell of that mesh, found the chemical potential at 300 K, and averaged the number of open channels over the electrons' energies. The bulk's values are calculated likewise, along the same direction. The nominal thickness is that of a layer that holds the conductor's atoms at the bulk's mean volume for an atom. The excess energy is at 0 K, over as much of the bulk crystal as its atoms make. 1 fΩ m² is 10⁻¹⁵ Ω m², and one quantum is 77.5 µS.", "structure_found_by": "It's a flat cut through the crystal. It keeps r²SCAN's bulk lattice along its plane, in the shortest repeat. PBEsol relaxed all its atoms, both as cut and from a shaken start with no symmetry. The shaken one ended no lower, to within 4 meV, so r²SCAN then relaxed the other. Longer repeats and other packings weren't searched, so it needn't be the lowest form, and a real film might reconstruct or break up. r²SCAN's relaxation has 0.1 eV of smearing, and k-points that span 40 Å or more. With those it also tried a start with parallel moments and one with mixed signs. The cell is 0.029 eV lower with moments, so it was relaxed again with them, and the other methods start from those. Each method's final run also started from larger moments, whose state is taken, with no further relaxation, if it's over 3 meV lower. Another magnetic order may be lower still.", "tests": "Our sums gave free electrons' exact conductance within 1% in one, two and three dimensions, but they can miscount at a node or a small gap, usually upwards, unless the mesh there is very fine. Several metals' bulk conductances are within about 1% of those that a second code, our DFT code, gave by another method, and CoSi's and CuAl2's within 3%. A finer mesh moved most tested bulks' by at most about 1%. In seven films, of Cu, Ru, Mo, NiAl, MoP, CoSi and NbAs, a cutoff of 600 eV, 5 Å more vacuum, denser k-points or a finer mesh for the bands moved r²SCAN's conductance by at most 1.1%, its excess energy by 0.4% and its work function by 0.03 eV (0.7%). ", "lab_check": "The conductance hasn't been checked against measurements. The work functions missed our check, on 24 clean faces of ten elements, in films of 1.5 nm or more, against Derry, Kern and Worth's recommended values (as arXiv:1902.07811 quotes them). On average r²SCAN's were 0.28 eV (5.9%) off, PBEsol's 0.20 eV (4.2%) and RPBE's 0.41 eV (8.7%), mostly too low, where our mark was 5%. Their changes between faces were 38 to 43% off, against a mark of 35%, though about 89% had the right sign.", "doubts": ["Some of these results are doubtful; see the notes after them."], "results": {"r²SCAN": {"ballistic_conductance_along": {"[0001]": {"in_quanta_of_2e2_over_h_per_nm_of_width": 4.13, "per_area_of_the_cross_section_per_fOhm_m2": 0.788, "the_bulk's_per_fOhm_m2": 1.68, "over_the_bulk's": 0.469, "quanta_with_the_chemical_potential_shifted_by_eV": {"-0.2": 5.47, "-0.1": 4.36, "+0.1": 5.59, "+0.2": 7.65}, "percent_in_the_up_spin": 50, "conductivity_over_the_bulk's_if_all_states_had_one_lifetime": 0.332}, "[1-100]": {"in_quanta_of_2e2_over_h_per_nm_of_width": 3.32, "per_area_of_the_cross_section_per_fOhm_m2": 0.633, "the_bulk's_per_fOhm_m2": 1.41, "over_the_bulk's": 0.45, "quanta_with_the_chemical_potential_shifted_by_eV": {"-0.2": 3.38, "-0.1": 3.33, "+0.1": 5.29, "+0.2": 6.8}, "percent_in_the_up_spin": 50, "conductivity_over_the_bulk's_if_all_states_had_one_lifetime": 0.271}}, "density_of_states_at_the_chemical_potential_per_eV_and_atom_of_the_conductor": 0.705, "the_bulk's_density_of_states": 0.771, "work_function_eV": 4.5, "excess_energy_eV_per_atom": 1.383, "excess_energy_per_nominal_surface_J_m2": 3.32, "moments_in_the_atoms'_spheres_muB": {"least": -0.33, "most": 0.33, "sum": 0.0}}, "PBEsol": {"lengths_scaled_by": 0.9942, "ballistic_conductance_along": {"[0001]": {"in_quanta_of_2e2_over_h_per_nm_of_width": 6.1, "per_area_of_the_cross_section_per_fOhm_m2": 1.17, "the_bulk's_per_fOhm_m2": 1.69, "over_the_bulk's": 0.691, "quanta_with_the_chemical_potential_shifted_by_eV": {"-0.2": 6.45, "-0.1": 6.84, "+0.1": 7.27, "+0.2": 9.0}, "conductivity_over_the_bulk's_if_all_states_had_one_lifetime": 0.395}, "[1-100]": {"in_quanta_of_2e2_over_h_per_nm_of_width": 5.62, "per_area_of_the_cross_section_per_fOhm_m2": 1.08, "the_bulk's_per_fOhm_m2": 1.42, "over_the_bulk's": 0.76, "quanta_with_the_chemical_potential_shifted_by_eV": {"-0.2": 3.35, "-0.1": 4.49, "+0.1": 6.79, "+0.2": 7.88}, "conductivity_over_the_bulk's_if_all_states_had_one_lifetime": 0.374}}, "density_of_states_at_the_chemical_potential_per_eV_and_atom_of_the_conductor": 1.23, "the_bulk's_density_of_states": 0.777, "work_function_eV": 4.55, "excess_energy_eV_per_atom": 1.482, "excess_energy_per_nominal_surface_J_m2": 3.6, "moments_in_the_atoms'_spheres_muB": "none"}, "RPBE": {"lengths_scaled_by": 1.0099, "ballistic_conductance_along": {"[0001]": {"in_quanta_of_2e2_over_h_per_nm_of_width": 5.98, "per_area_of_the_cross_section_per_fOhm_m2": 1.13, "the_bulk's_per_fOhm_m2": 1.65, "over_the_bulk's": 0.685, "quanta_with_the_chemical_potential_shifted_by_eV": {"-0.2": 6.29, "-0.1": 6.68, "+0.1": 7.25, "+0.2": 8.8}, "conductivity_over_the_bulk's_if_all_states_had_one_lifetime": 0.39}, "[1-100]": {"in_quanta_of_2e2_over_h_per_nm_of_width": 5.52, "per_area_of_the_cross_section_per_fOhm_m2": 1.04, "the_bulk's_per_fOhm_m2": 1.38, "over_the_bulk's": 0.754, "quanta_with_the_chemical_potential_shifted_by_eV": {"-0.2": 3.45, "-0.1": 4.2, "+0.1": 6.81, "+0.2": 7.41}, "conductivity_over_the_bulk's_if_all_states_had_one_lifetime": 0.367}}, "density_of_states_at_the_chemical_potential_per_eV_and_atom_of_the_conductor": 1.36, "the_bulk's_density_of_states": 0.845, "work_function_eV": 4.26, "excess_energy_eV_per_atom": 1.218, "excess_energy_per_nominal_surface_J_m2": 2.87, "moments_in_the_atoms'_spheres_muB": "none"}, "PBEsol+SOC": {"lengths_scaled_by": 0.9942, "ballistic_conductance_along": {"[0001]": {"in_quanta_of_2e2_over_h_per_nm_of_width": 6.0, "per_area_of_the_cross_section_per_fOhm_m2": 1.15, "the_bulk's_per_fOhm_m2": 1.66, "over_the_bulk's": 0.693, "quanta_with_the_chemical_potential_shifted_by_eV": {"-0.2": 6.36, "-0.1": 6.75, "+0.1": 6.45, "+0.2": 8.43}, "conductivity_over_the_bulk's_if_all_states_had_one_lifetime": 0.358}, "[1-100]": {"in_quanta_of_2e2_over_h_per_nm_of_width": 5.55, "per_area_of_the_cross_section_per_fOhm_m2": 1.06, "the_bulk's_per_fOhm_m2": 1.41, "over_the_bulk's": 0.755, "quanta_with_the_chemical_potential_shifted_by_eV": {"-0.2": 3.29, "-0.1": 4.31, "+0.1": 6.0, "+0.2": 6.96}, "conductivity_over_the_bulk's_if_all_states_had_one_lifetime": 0.333}}, "density_of_states_at_the_chemical_potential_per_eV_and_atom_of_the_conductor": 1.29, "the_bulk's_density_of_states": 0.78}}, "agreement_on_the_conductance_per_area": {"[0001]": {"range_across_methods_as_percent_of_their_mean": 36, "it_is": "below the bulk's in every method"}, "[1-100]": {"range_across_methods_as_percent_of_their_mean": 47, "it_is": "below the bulk's in every method"}}, "inside_the_film": {"about": "In r²SCAN. The shares of the conductance along [0001] weigh each state by its projections on the atoms' spheres, which favour d orbitals.", "layers": 3, "spacings_of_the_top_layers_in_the_bulk_and_here_A": [[1.354, 1.235], [1.354, 1.235]], "percent_of_the_conductance_by_layer_from_the_top": [["Ru2", 26.6], ["Ru2", 46.9], ["Ru2", 26.6]]}, "structure_in_r²SCAN": {"repeat_A": [[4.2646, 0.0, 0.0], [0.0, 4.6915, 0.0]], "currents'_directions": {"[0001]": [1.0, 0.0, 0.0], "[1-100]": [0.0, 1.0, 0.0]}, "atoms_A": [["Ru", 3.198, 0.643, 7.615], ["Ru", 1.066, -0.643, 7.615], ["Ru", 3.198, 2.992, 8.85], ["Ru", 1.066, 1.7, 8.85], ["Ru", 3.198, 0.643, 10.085], ["Ru", 1.066, -0.643, 10.085]], "their_moments_muB": [-0.32, 0.32, 0.08, -0.08, -0.32, 0.32]}, "notes_on_the_results": {"doubts": ["It has moments in r²SCAN, unlike the bulk in these runs. r²SCAN tends to overestimate a metal's moments, so they may be too large or spurious.", "The methods differ by over half on the largest moment, which is part of their spread.", "In r²SCAN the conductance changes by over half within 0.1 eV of the chemical potential, so a small error in the levels would move it much."]}, "run_times": ["r²SCAN relaxation of a bulk crystal, in VASP, 2 runs (2 atoms): 24 to 67 s each on 16 vCPUs (AMD EPYC).", "r²SCAN bands of a bulk crystal, in VASP (2 atoms): 178 s on 16 vCPUs (AMD EPYC).", "PBEsol relaxation of a bulk crystal, in VASP, 2 runs (2 atoms): 9 to 29 s each on 16 vCPUs (AMD EPYC).", "PBEsol bands of a bulk crystal, in VASP (2 atoms): 74 s on 16 vCPUs (AMD EPYC).", "RPBE relaxation of a bulk crystal, in VASP, 2 runs (2 atoms): 18 to 44 s each on 16 vCPUs (AMD EPYC, Intel Xeon).", "RPBE bands of a bulk crystal, in VASP (2 atoms): 67 s on 16 vCPUs (AMD EPYC).", "PBEsol bands with spin–orbit coupling of a bulk crystal, in VASP (2 atoms): 340 s on 16 vCPUs (AMD EPYC).", "PBEsol relaxation of a film, in VASP, 2 runs (6 atoms): 131 to 170 s each on 16 vCPUs (AMD EPYC).", "r²SCAN relaxation of a film, in VASP, 2 runs (6 atoms): 327 to 591 s each on 16 vCPUs (AMD EPYC, Intel Xeon).", "r²SCAN single point of a film, in VASP, 3 runs (6 atoms): 441 to 599 s each on 16 vCPUs (AMD EPYC, Intel Xeon).", "r²SCAN bands of a film, in VASP (6 atoms): 4,385 s on 16 vCPUs (AMD EPYC).", "r²SCAN single point of a bulk crystal, in VASP (2 atoms): 169 s on 16 vCPUs (AMD EPYC).", "PBEsol bands of a film, in VASP (6 atoms): 2,999 s on 16 vCPUs (AMD EPYC).", "PBEsol single point of a film, in VASP (6 atoms): 207 s on 16 vCPUs (AMD EPYC).", "PBEsol single point of a bulk crystal, in VASP (2 atoms): 39 s on 16 vCPUs (Intel Xeon).", "RPBE bands of a film, in VASP (6 atoms): 2,188 s on 16 vCPUs (AMD EPYC).", "RPBE single point of a film, in VASP (6 atoms): 244 s on 16 vCPUs (AMD EPYC).", "RPBE single point of a bulk crystal, in VASP (2 atoms): 88 s on 16 vCPUs (AMD EPYC).", "PBEsol bands with spin–orbit coupling of a film, in VASP (6 atoms): 6,514 s on 16 vCPUs (AMD EPYC)."]}